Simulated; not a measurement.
{"formula": "BaNd2Mo4O16", "space_group": "C2/c", "property": "orbital make-up of the electronic states", "method": {"name": "r²SCAN, with Löwdin's projections of the states", "program": "our DFT code", "known_error": "In our tests on 61 crystals, our DFT code and VASP agreed within 0.05 eV on a centre and 1 point on a share nine times in ten, but another choice of orbitals often changes a share by 10 to 60% of itself, and typically moves a centre by 0.1 eV, or by 0.3 for an early metal's d and 0.7 for a metal's p."}, "notes": ["Our DFT code projects the states on free atoms' orbitals, made orthogonal by Löwdin's method, and our own script averages over energy, so counts and shares are approximate.", "A shell's centre is the mean energy of the middle 80% of its filled states, over all its element's atoms, and its marks are the means around their 10% and 90% points. Its count includes its share of the bonds, so a formally empty shell has one too.", "What a shell has below the lowest energy that is counted, as in the 2s bands of N, O and F, is left out, so its count can be short.", "Energies are from the valence-band top, and states are counted down to −12 eV, or −17 for Ba 5p. A shell may have gaps between its marks, so its centre is a mean and needn't be a level. Weight in a distant band can pull a mark far out, and the centre too.", "The shares of the highest filled and the lowest empty state are means over any states that are degenerate with them. Those within 0.3 eV can differ, since a flatter band nearby can outweigh that state.", "The rest of the states lies in shells that aren't named, such as most elements' outer s, or in no orbital, as between the atoms. Most metals' empty p shells aren't projected on, so their neighbours' counts and shares take in part of that weight.", "The empty d shell of Ba is projected on for the shares, and not for the counts.", "The d shells of Ba and Nd are wide enough to take in part of the neighbours' states, so their weight in the filled states can be too high.", "These states are calculated without spin–orbit coupling, which would split Ba 5p.", "The remaining notes are on the crystal's structure and ground state.", "Nd is calculated as trivalent, with its 4f electrons held in the core, so their moment and levels are left out. Its PAW file is pslibrary's, regenerated with an added f projector that was set by agreement with VASP.", "The gap in r²SCAN is usually too narrow, but the 4f levels that are left out, above all Pr's and Tb's, can really lie inside a wide gap, and make the real one narrower still."], "values": {"filled_shells": {"Ba 5p": {"electrons_per_atom": 5.9, "centre_eV": -9.79, "lower_mark_eV": -9.9, "upper_mark_eV": -9.1}, "Nd 5d": {"electrons_per_atom": 1.1, "centre_eV": -3.01, "lower_mark_eV": -4.5, "upper_mark_eV": -1.1}, "Mo 4d": {"electrons_per_atom": 3.4, "centre_eV": -3.75, "lower_mark_eV": -4.5, "upper_mark_eV": -2.5}, "O 2p": {"electrons_per_atom": 4.8, "centre_eV": -2.05, "lower_mark_eV": -4.2, "upper_mark_eV": -0.4}}, "shares_within_0.3_eV_of_the_valence_band_top_percent": {"O 2p": 96, "Mo 4d": 1, "the rest": 2}, "shares_within_0.3_eV_of_the_conduction_band_bottom_percent": {"Mo 4d": 57, "O 2p": 31, "Nd 5d": 6, "Ba 5d": 1, "the rest": 5}, "shares_of_the_highest_filled_state_percent": {"O 2p": 97, "Mo 4d": 1, "the rest": 2}, "shares_of_the_lowest_empty_state_percent": {"Mo 4d": 57, "O 2p": 27, "Nd 5d": 7, "Ba 5d": 2, "the rest": 7}}, "structure": {"cell": {"a": 5.345, "b": 12.828, "c": 19.506, "beta": 91.23}, "sites": [["Ba", "4e", 0, 0.0316, 0.25], ["Nd", "8f", 0.0021, 0.1475, 0.4666], ["Mo", "8f", 0.0044, 0.2591, 0.8486], ["Mo", "8f", 0.0088, 0.4407, 0.0924], ["O", "8f", 0.1274, 0.1401, 0.8237], ["O", "8f", 0.1236, 0.4151, 0.3304], ["O", "8f", 0.1495, 0.331, 0.0471], ["O", "8f", 0.1568, 0.2416, 0.5697], ["O", "8f", 0.2094, 0.3048, 0.712], ["O", "8f", 0.2283, 0.4574, 0.605], ["O", "8f", 0.244, 0.1495, 0.137], ["O", "8f", 0.2506, 0.0175, 0.5367]], "relaxed_in": "r²SCAN", "starting_structure": "a measured one from the Crystallography Open Database"}, "ground_state": {"method": "r²SCAN", "program": "our DFT code", "energy_above_hull_meV_per_atom": 0, "magnetic_order_without_4f_moments": "none"}, "notes_on_the_results": {"notes": ["The highest energy at which Ba 5p holds most of the states is −9.69 eV, and the next band begins 4.85 eV above that."]}, "run_times": {"this_property": ["Our DFT code, r²SCAN single point with density of states, 2 runs (46 atoms, 75 k-points, 363-point k-mesh for the density of states): 2.8 to 3.0 min each on 16 vCPUs (AMD EPYC).", "Of these, the runs added for the analysis of the shells (methods run: r²SCAN) used 45 vCPU-minutes.", "Of these, the runs added for the analysis of the band edges (methods run: r²SCAN) used 47 vCPU-minutes.", "A calculation may also rest on runs that weren't added for it."]}}